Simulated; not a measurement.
{"formula": "InSe", "space_group": "R3m", "property": "point defect", "of": {"defect": "P on Se's site", "site": ["Se", "3a", 0, 0, 0.2832]}, "method": {"name": "DD-RSH-CAM supercell at one k-point, with the atoms relaxed from where r²SCAN+rVV10 left them after a search in PBEsol, and corrected for its size, with r²SCAN+rVV10's changes of energy in a larger supercell of 128 atoms", "program": "VASP 6.6.1, with our DFT code for the band gap and the permittivities, and pydefect 0.10.1 for the correction", "known_error": "Four deep acceptors' levels were 0.4 to 1.2 eV deeper than measured; those tests had no larger supercell and no relaxation in the hybrid."}, "notes": ["An element's sites are numbered in the order in which the structure lists them."], "caution": "Some of these results are doubtful; see the notes after them.", "values": {"stable_charges": null, "transition_levels": null}, "structure": {"cell": {"a": 4.019, "c": 25.252}, "sites": [["In", "3a", 0, 0, 0], ["In", "3a", 0, 0, 0.1103], ["Se", "3a", 0, 0, 0.2832], ["Se", "3a", 0, 0, 0.4938]], "relaxed_in": "r²SCAN+rVV10", "starting_structure": "a calculated one from the Materials Project"}, "ground_state": {"method": "r²SCAN+rVV10", "program": "our DFT code", "energy_above_hull_meV_per_atom": 0, "magnetic_order": "none"}, "notes_on_the_results": {"notes": ["Charges from +1 to −1 were calculated, in a supercell of 48 atoms whose images lie 11.9 Å apart. There, at one mean-value k-point, away from Γ, VASP relaxed 18 defect structures with PBEsol, and then, with r²SCAN+rVV10, the best at each charge that the defect held. A relaxation stops, often at its first step in the second functional, once it is predicted to gain under 4 meV more in the first or 8 meV in the second, and that gain is counted. One that runs out of steps may have up to 50 meV left. The size correction (after Kumagai and Oba) uses a static permittivity of 7.6 to 10.7 by axis. Each of two sites of Se had its own search through the charges. The numbers here are for the site Se1, on which the defect costs least in r²SCAN+rVV10, to within 0.05 eV, at a charge of 0.", "VASP then relaxed the perfect cell and three of the defect's structures in DD-RSH-CAM, on the same lattice but without dispersion forces. The perfect cell's atoms moved by up to 0.02 Å, which gained 0.07 eV, and the defect's structures were given the same moves beforehand. The valence-band top is the perfect cell's highest level, moved by r²SCAN's step from its k-point to the true top. The gap of 1.44 eV is DD-RSH-CAM's by our DFT code on r²SCAN's structure, less the 0.03 eV by which relaxing narrowed it at the cell's k-point. DD-RSH-CAM's share of exact exchange falls from 100% at short range to 14% at long range, which is the inverse of the crystal's electronic permittivity, and is half way between at 0.4 Å.", "With r²SCAN+rVV10, VASP also relaxed the states that are stable or nearly so in a larger supercell, of 128 atoms whose images lie 16.1 Å apart, and corrected them likewise. That changed their energies by +0.15 eV at 0 and +0.02 eV at −1. DD-RSH-CAM wasn't run in that cell, and its energies at those charges are given the same changes. A still larger cell might move a level by up to as much again, either way.", "Its levels in DD-RSH-CAM aren't settled, since at a charge of 0 a carrier has a wide orbital, which in so small a cell gains up to 0.2 eV too much by exchange with itself.", "Counting from the valence-band top, the study from r²SCAN+rVV10's energies, in HSE06's gap of 1.1 eV, has (0/−1) at 0.05 eV. That puts (0/−1) 1.09 eV below HSE06's conduction-band bottom.", "These further numbers aren't settled. By DD-RSH-CAM's own states, at +1, 0 and −1, (0/−1) lies 0.33 eV above the valence-band top. The energy of so spread a hole depends on the cell. At its one k-point, the perfect crystal's highest filled level lies 0.14 eV below the valence-band top, and the hole gains up to 0.22 eV by exchange with itself.", "The remaining notes are on the crystal's structure and ground state.", "At its size, the gap in r²SCAN+rVV10 is typically 20 to 40% too narrow, by our tests, and can be under half the real one."]}, "run_times": {"this_property": ["Our DFT code, r²SCAN DFPT permittivity and Born charges with their ground state (4 atoms, 242 k-points, further k-points of its own for the field's response): 69 s on 4 vCPUs (Intel Xeon Platinum 8375C).", "Our DFT code, RPA@r²SCAN dielectric matrix at one q-point with its ground state (4 atoms, 4 k-points, 1,057 empty bands, 150 eV screening cutoff): 7 s on 16 vCPUs (AMD EPYC).", "Our DFT code, DD-RSH-CAM single point (4 atoms, 196 k-points): 39 s on 16 vCPUs (AMD EPYC).", "Our DFT code, r²SCAN single point, 2 runs (4 atoms): 4 s (100 k-points) and 9 s (392 k-points) on 4 vCPUs (AMD EPYC).", "Our DFT code, r²SCAN single point with band energies, 3 runs (4 atoms): from 7 s (196 k-points, bands at 4 k-points) to 11 s (242 k-points, bands at 150 k-points) on 4 vCPUs (AMD EPYC), summing to 26 s.", "Our DFT code, HSE06 single point (4 atoms, 196 k-points): 27 s on 16 vCPUs (AMD EPYC).", "Our DFT code, r²SCAN DFPT Γ-point phonons, permittivity and Born charges with their ground state (4 atoms, 242 k-points, further k-points of its own for the field's response): 24 s on 16 vCPUs (AMD EPYC).", "pydefect, finite-size charge corrections, 19 runs: 2 to 3 s each on 4 vCPUs, summing to 45 s.", "Its runs, timed or not, include those on the perfect crystal, and the semilocal search for the defect's structures."]}}